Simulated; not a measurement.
{"formula": "ErZn", "space_group": "Pm-3m", "property": "relaxed structure and formation energy", "method": {"name": "r²SCAN", "program": "our DFT code", "known_error": "On compounds of trivalent lanthanides with 4f in the core in our tests, it missed measured volumes by 1.5% and five formation enthalpies by 0.1 eV per atom on average. Its competing phases and elements may have used one too. Put on one zero, their energies agreed within 0.13 meV per atom in nine of ten, but about one magnetic run in fifty ended in another state."}, "notes": ["A learned potential took the relaxation's first steps, and DFT finished it. No distortion of lower symmetry was looked for, except any that an order of spins or orbitals brings, so the crystal may be unstable against one.", "The hull is built from a list of measured and predicted phases of these elements, in the same method. Most of those were relaxed by a learned potential and then loosely by DFT, which in a few left the potential's cell as it was.", "The states at the Fermi level are averaged over about 0.1 eV.", "Our list of phases has no other structure of this formula, so none was compared.", "Er is calculated as trivalent, with its 4f electrons held in the core, so their moment and levels are left out. Its PAW file is pslibrary's, regenerated with an added f projector that was set by agreement with VASP."], "values": {"formation_energy_eV_per_atom": -0.394, "energy_above_hull_meV_per_atom": 0, "band_gap_eV": 0.0, "states_at_fermi_level_per_eV_per_atom": 0.85, "unenhanced_sommerfeld_coefficient_mJ_per_K2_per_mol_of_atoms": 2.0, "density_g_per_cm3": 8.94, "volume_Å3_per_atom": 21.59, "magnetic_order_without_4f_moments": "none", "dimensions_of_bonding": 3, "is_polar": false, "nearest_neighbours_Å": {"Er–Zn": 3.04}, "neighbours": {"Er": "8 Zn at 3.04 Å and 6 Er at 3.51 Å", "Zn": "8 Er at 3.04 Å [cube]"}, "shortest_distances_of_other_pairs_Å": {"Zn–Zn": 3.51}, "lowest_mixture_of_other_formulas": [{"formula": "ErZn2", "space_group": "Imma", "share_of_atoms": 0.5, "formation_energy_eV_per_atom": -0.448, "structure_is_from": "the Materials Project"}, {"formula": "Er2Zn", "space_group": "Pnma", "share_of_atoms": 0.5, "formation_energy_eV_per_atom": -0.281, "structure_is_from": "OQMD"}], "energy_above_that_mixture_meV_per_atom": -30}, "structure": {"cell": {"a": 3.509}, "sites": [["Er", "1a", 0, 0, 0], ["Zn", "1b", 0.5, 0.5, 0.5]], "relaxed_in": "r²SCAN", "before_relaxation": {"source": "a calculated one from the Materials Project", "space_group": "Pm-3m", "cell": {"a": 3.508}, "sites": [["Er", "1a", 0, 0, 0], ["Zn", "1b", 0.5, 0.5, 0.5]]}}, "measured": ["The measured magnetic order is ferromagnetic, by magnetic measurements, at low temperature (Li et al., AIP Advances, 2016). The calculation holds the 4f electrons of Er in the core, and so leaves out their moments.", "The measured Curie temperature is about 20 K, by magnetic measurements (Li et al., AIP Advances, 2016). The calculation holds the 4f electrons of Er in the core, and so leaves out their moments.", "A real order can be non-collinear, or repeat over a longer distance than any of the few arrangements that are calculated."], "notes_on_the_results": {"notes": ["The formation energy is relative to hcp Er (with weak ferromagnetic 5d moments in r²SCAN; another order or stacking of that metal may lie slightly lower) and hcp Zn.", "The relaxed crystal is itself among the listed phases, one from the Materials Project, and the Materials Project or the COD lists a sample in its space group.", "Formation energies here have false steps from one lanthanide to the next. The energy above the hull mostly cancels these steps. These calculations overstate the lanthanides' contraction. In our r²SCAN tests against measured cells, insulators' volumes were typically 2% too large with Pr or Nd and 1 to 2% too small with Dy to Tm, against 0.5% too large with Y, La or Lu.", "No lower state came from starting with parallel or opposed spins.", "In r²SCAN the crystal came out without moments, but a metal with much Er can have a lower state with weak 5d moments, as the element has. Its formation energy, and any height above the hull, would then be slightly too high."]}, "run_times": {"relaxation_and_ground_state": ["The learned potential PET-OMat, first guess at the structure, which DFT may not use (2 atoms): 9 s on 4 vCPUs (AMD EPYC).", "Our DFT code, r²SCAN single point, 13 runs: from 5 s (2 atoms, 1,372 k-points, light settings) to 11 s (4 atoms, 864 k-points, spin-polarised, light settings) on 4 vCPUs (AMD EPYC), summing to 86 s.", "Our DFT code, r²SCAN relaxation, 2 runs (2 atoms): 8 s (2,048 k-points, 5 steps) and 11 s (5,324 k-points, 6 steps) on 4 vCPUs (AMD EPYC).", "Our DFT code, r²SCAN single point with band energies (2 atoms, 11×11×11 k-mesh, bands at 176 k-points): 8 s on 4 vCPUs (AMD EPYC).", "Together these used 8.1 vCPU-minutes."]}}